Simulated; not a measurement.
{"formula": "Hf2VZn", "space_group": "P4/mmm", "property": "electric field gradients and quadrupole couplings", "method": {"name": "r²SCAN", "program": "dft", "known_error": "In our tests on 74 crystals, none a known magnet or with a U, 83 quadrupole couplings lay typically 10% from the measured ones, but small ones can be far off, and in four salts with nearly degenerate d orbitals Fe's Mössbauer splittings were mostly 1.6 to 3 times too large."}, "notes": ["The gradients are for atoms at rest. Vzz is the tensor's principal value of largest size. A coupling is the size of eQVzz/h, for the isotope's tabulated quadrupole moment Q (Stone, IAEA, INDC(NDS)-0833, 2021).", "Spin–orbit coupling is left out, which can move the gradients at and beside Hf. In our tests it moved some heavy elements' by next to nothing, and Bi's in Bi₂Se₃ by over half.", "The gradients are those of the magnetic state, whose order, uneven filling of the orbitals or slight distortion can give a site a gradient or an asymmetry that the structure's symmetry forbids. Where it makes a site's atoms differ, the largest is given. An NQR line leaves out the hyperfine field of that order, which would split it.", "The remaining notes are on the crystal's structure and ground state.", "r²SCAN can give a metal moments that are too large, or that the real one lacks, and can choose the wrong order."], "caution": "Some of these results are doubtful; see the notes after them.", "values": {"sites": {"Hf": {"Vzz_1e21_V_per_m2": -0.64, "asymmetry": 0.0, "isotope": "177Hf", "quadrupole_coupling_size_MHz": 51.9, "highest_NQR_line_MHz": 11.1}, "V": {"Vzz_1e21_V_per_m2": 2.68, "asymmetry": 0.0, "Vzz_axis": "along c", "isotope": "51V", "quadrupole_coupling_size_MHz": 3.37, "highest_NQR_line_MHz": 0.722}, "Zn": {"Vzz_1e21_V_per_m2": -0.06, "asymmetry": 0.0, "isotope": "67Zn", "quadrupole_coupling_size_MHz": 0.173, "highest_NQR_line_MHz": 0.052}}}, "structure": {"cell": {"a": 3.309, "c": 6.686}, "sites": [["Hf", "2g", 0, 0, 0.2519], ["V", "1c", 0.5, 0.5, 0], ["Zn", "1d", 0.5, 0.5, 0.5]], "relaxed_in": "r²SCAN", "starting_structure": "a calculated one from the Alexandria database"}, "ground_state": {"method": "r²SCAN", "program": "dft", "energy_above_hull_meV_per_atom": 0, "magnetic_order": "antiferromagnetic"}, "notes_on_the_results": {"notes": ["By Löwdin's projections, V's d orbitals hold 3.83 electrons, and dxy + dx²−y² − (dxz + dyz)/2 − dz² is +0.01, with z along the axis of Vzz. These counts move charge from anions to cations, so they compare only between sites with like neighbours, and to about 0.03 electron. A positive imbalance makes Vzz more positive, but uneven p orbitals, which aren't counted, often outweigh it.", "At Hf and Zn, a coarser mesh of k-points may change the gradient by up to a quarter, or by 0.04 × 10²¹ V/m² where it is small."]}, "run_times": {"this_property": ["r²SCAN single point with electric field gradients, 2 runs (8 atoms, spin-polarised): 24 s (1,280 k-points) and 38 s (2,592 k-points) on 16 vCPUs (AMD EPYC).", "r²SCAN single point (8 atoms, 1,568 k-points, spin-polarised): 33 s on 16 vCPUs (AMD EPYC).", "Together these used 25 vCPU-minutes."]}}